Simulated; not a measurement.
{"formula": "CeEuAgSi3", "space_group": "Fmmm", "property": "orbital make-up of the electronic states", "method": {"name": "r²SCAN, with Löwdin's projections of the states", "program": "our DFT code", "known_error": "In our tests on 61 crystals, our DFT code and VASP agreed within 0.05 eV on a centre and 1 point on a share nine times in ten, but another choice of orbitals often changes a share by 10 to 60% of itself, and typically moves a centre by 0.1 eV, or by 0.3 for an early metal's d and 0.7 for a metal's p."}, "notes": ["Our DFT code projects the states on free atoms' orbitals, made orthogonal by Löwdin's method, and our own script averages over energy, so counts and shares are approximate.", "A shell's centre is the mean energy of the middle 80% of its filled states, over all its element's atoms, and its marks are the means around their 10% and 90% points. Its count includes its share of the bonds, so a formally empty shell has one too.", "Energies are from the Fermi level, and states are counted down to −12 eV, or −17 for Ce 5d, Eu 5d and Si 3p. A shell may have gaps between its marks, so its centre is a mean and needn't be a level. Weight in a distant band can pull a mark far out, and the centre too.", "Densities of states are of both spins, and are converged to about 5%, except beside narrow peaks and in dips. Those at the Fermi level are averaged over about 0.1 eV, so beside a steep edge they take in its tail.", "The rest of the states lies in shells that aren't named, such as most elements' outer s, or in no orbital, as between the atoms. Most metals' empty p shells aren't projected on, so their neighbours' counts and shares take in part of that weight.", "The d shells of Ce and Eu are wide enough to take in part of the neighbours' states, so their weight in the filled states and at the Fermi level can be too high.", "These states are calculated without spin–orbit coupling, which would split Ce 4f and Eu 4f.", "The remaining notes are on the crystal's structure and ground state.", "r²SCAN leaves the 4f electron of trivalent Ce at the Fermi level, which can make an insulator a metal. A partly filled 4f shell has several states in r²SCAN, and a calculation can end in one that is up to 0.1 eV per atom above the lowest. r²SCAN puts Eu's filled 4f levels too high, which narrows the gap of a compound of divalent Eu or closes it, and its volume can be 5% too small.", "r²SCAN can give a metal moments that are too large, or that the real one lacks, and can choose the wrong order."], "caution": "The crystal's structure or ground state is in some doubt; see the notes after the results.", "values": {"filled_shells": {"Ce 5d": {"electrons_per_atom": 2.3, "centre_eV": -2.49, "lower_mark_eV": -7.9, "upper_mark_eV": -0.3}, "Ce 4f": {"electrons_per_atom": 1.1, "centre_eV": -0.41, "lower_mark_eV": -1.7, "upper_mark_eV": -0.1}, "Eu 5d": {"electrons_per_atom": 1.8, "centre_eV": -2.88, "lower_mark_eV": -8.3, "upper_mark_eV": -0.3}, "Eu 4f": {"electrons_per_atom": 6.8, "centre_eV": -0.34, "lower_mark_eV": -0.4, "upper_mark_eV": -0.2}, "Ag 4d": {"electrons_per_atom": 9.7, "centre_eV": -5.89, "lower_mark_eV": -6.7, "upper_mark_eV": -4.8}, "Si 3p": {"electrons_per_atom": 2.9, "centre_eV": -3.26, "lower_mark_eV": -7.2, "upper_mark_eV": -1.2}}, "states_at_the_fermi_level_per_eV_per_atom": 0.6, "mean_states_per_eV_per_atom_in_ranges_from_the_fermi_level": {"−1.5 to 0 eV": 1.23, "−0.3 to 0 eV": 1.68, "0 to 0.3 eV": 0.52, "0 to 1.5 eV": 1.28}, "shares_at_the_fermi_level_percent": {"Eu 5d": 20, "Ce 5d": 19, "Ce 4f": 19, "Eu 4f": 17, "Si 3p": 15, "Ag 4d": 2, "the rest": 8}, "states_at_the_fermi_level_per_eV_per_atom_of_its_element": {"Ce 5d": 0.71, "Ce 4f": 0.7, "Eu 5d": 0.72, "Eu 4f": 0.61, "Ag 4d": 0.057, "Si 3p": 0.19}}, "structure": {"cell": {"a": 8.348, "b": 8.686, "c": 14.52}, "sites": [["Ce", "8h", 0, 0.2425, 0], ["Eu", "8f", 0.25, 0.25, 0.25], ["Ag", "8i", 0, 0, 0.3324], ["Si", "8i", 0, 0, 0.1614], ["Si", "16n", 0.2452, 0, 0.0807]], "relaxed_in": "r²SCAN", "starting_structure": "a calculated one from the Open Quantum Materials Database"}, "ground_state": {"method": "r²SCAN", "program": "our DFT code", "energy_above_hull_meV_per_atom": 0, "magnetic_order": "ferrimagnetic", "kind_of_order_is_decided_in_this_method": false}, "notes_on_the_results": {"notes": ["Within 1.5 eV of the Fermi level the density of states, per eV and atom and averaged over about 0.1 eV, is highest (5.32) at −0.35 eV. It stays above half of that from −0.47 to −0.23 eV. Within 1.5 eV of the Fermi level it is lowest (0.15) at −0.80 eV.", "The remaining notes are on the crystal's structure and ground state.", "The magnetic order is undecided, since the lowest states are too close to rank with confidence."]}, "run_times": {"this_property": ["Our DFT code, r²SCAN single point with density of states (24 atoms, 108 k-points, 605-point k-mesh for the density of states, spin-polarised): 3.5 min on 16 vCPUs (AMD EPYC)."]}}